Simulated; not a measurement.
{"formula": "SrZr3N4", "space_group": "R-3m", "property": "electric field gradients and quadrupole couplings", "method": {"name": "r²SCAN", "program": "dft", "known_error": "In our tests on 74 crystals, 83 quadrupole couplings of various elements lay typically 10% from the measured ones, and within 25% four times in five, though small ones can be far off."}, "notes": ["The gradients are for atoms at rest. Vzz is the tensor's principal value of largest size. A coupling is the size of eQVzz/h, for the isotope's tabulated quadrupole moment Q (Stone, IAEA, INDC(NDS)-0833, 2021). A site's number counts its element's sites in the structure's order."], "caution": "Some of these results are doubtful; see the notes after them.", "values": {"sites": {"Sr": {"Vzz_1e21_V_per_m2": -12.7, "asymmetry": 0.0, "isotope": "87Sr", "quadrupole_coupling_size_MHz": 94.0, "highest_NQR_line_MHz": 15.7}, "Zr1": {"Vzz_1e21_V_per_m2": 0.2, "asymmetry": 0.0, "isotope": "91Zr", "quadrupole_coupling_size_MHz": 0.839, "highest_NQR_line_MHz": 0.252}, "Zr2": {"Vzz_1e21_V_per_m2": 2.3, "asymmetry": 0.0, "isotope": "91Zr", "quadrupole_coupling_size_MHz": 9.78, "highest_NQR_line_MHz": 2.93}, "N1": {"Vzz_1e21_V_per_m2": -0.47, "asymmetry": 0.0, "Vzz_axis": "along c", "isotope": "14N", "quadrupole_coupling_size_MHz": 0.231, "highest_NQR_line_MHz": 0.173}, "N2": {"Vzz_1e21_V_per_m2": 0.39, "asymmetry": 0.0, "Vzz_axis": "along c", "isotope": "14N", "quadrupole_coupling_size_MHz": 0.19, "highest_NQR_line_MHz": 0.143}}}, "structure": {"cell": {"a": 3.297, "c": 33.689}, "sites": [["Sr", "3a", 0, 0, 0], ["Zr", "3b", 0, 0, 0.5], ["Zr", "6c", 0, 0, 0.2457], ["N", "6c", 0, 0, 0.1275], ["N", "6c", 0, 0, 0.3866]], "relaxed_in": "r²SCAN", "starting_structure": "a calculated one, made by putting other elements into a structure from the Materials Project or the Crystallography Open Database and relaxing it with the learned potential PET-OMat"}, "ground_state": {"method": "r²SCAN", "program": "dft", "energy_above_hull_meV_per_atom": 8, "magnetic_order": "none"}, "notes_on_the_results": {"notes": ["At N1, a coarser mesh of k-points changes the gradient by 5%.", "By Löwdin's projections, N1's p orbital along the axis of Vzz holds 1.44 electrons, and the two across it 1.42 each on average; N2's p orbital along the axis of Vzz holds 1.40 electrons, and the two across it 1.42 each on average. These counts move charge from anions to cations, so they compare only between sites with like neighbours, and to about 0.03 electron. In our tests an imbalance of under 0.2 electron followed the gradient poorly.", "At Sr, Zr1 and Zr2, a coarser mesh of k-points may change the gradient by up to a quarter, or by 0.04 × 10²¹ V/m² where it is small."]}, "run_times": {"this_property": ["r²SCAN single point with electric field gradients, 2 runs (8 atoms): 6 s (2,000 k-points) and 9 s (4,563 k-points) on 16 vCPUs (AMD EPYC).", "r²SCAN single point (8 atoms, 1,024 k-points): 19 s on 4 vCPUs (AMD EPYC).", "Together these used 5.3 vCPU-minutes."]}}